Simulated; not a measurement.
{"formula": "NiFeTe", "space_group": "P-3m1", "property": "band gap", "method": {"name": "HSE06, without phonons or spin–orbit coupling", "program": "dft", "known_error": "In our tests HSE06 left no gap in two magnets that are measured to have one of about 1 eV or more."}, "notes": ["The calculation keeps the crystal's symmetry, so it could miss a gap that needs orbitals or charges to order, or atoms to pair.", "The remaining notes are on the crystal's structure and ground state.", "r²SCAN+rVV10 can give a metal moments that are too large, or that the real one lacks, and can choose the wrong order."], "structure": {"cell": {"a": 4.009, "c": 7.663}, "sites": [["Ni", "2c", 0, 0, 0.1608], ["Fe", "2d", "1/3", "2/3", 0.0571], ["Te", "2d", "1/3", "2/3", 0.7017]], "relaxed_in": "r²SCAN+rVV10", "starting_structure": "a calculated one from the Alexandria database"}, "values": {"band_gap_eV": 0.0}, "ground_state": {"method": "r²SCAN+rVV10", "program": "dft", "energy_above_hull_meV_per_atom": 28, "band_gap_eV": 0.0, "band_gap_with_spin_orbit_eV": 0.0, "magnetic_order": "ferromagnetic"}, "notes_on_the_results": {"notes": ["Neither spin has a gap at the Fermi level in HSE06."]}, "run_times": {"this_property": ["HSE06 single point with band energies, 2 runs (6 atoms, 196 k-points, bands at 8 k-points, spin-polarised): 62 s each on 16 vCPUs (AMD EPYC).", "PBEsol+U single point, 4 runs (6 atoms, 36 k-points, spin-polarised): 5 to 9 s each on 4 vCPUs (AMD EPYC), summing to 28 s.", "PBEsol+U search for the lowest filling of the orbitals (6 atoms, 36 k-points, spin-polarised, light settings): 9 s on 4 vCPUs (AMD EPYC).", "Together these used 36 vCPU-minutes."]}}